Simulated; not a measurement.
{"material": "amorphous SiO₂/largely crystalline HfO₂ with an oxide layer of 75% Th and 25% Ge", "family": "dipole layers between amorphous silica and largely crystalline hafnia", "design": {"dopant": "Ge", "codopant": "Th", "share": 75}, "added_cations_1e14_per_cm2": {"Ge": 1.81, "Th": 5.44}, "method": "Learned potentials made this structure. NEP89 quenched the two films, and PET-MAD relaxed them, and then, with every mass set to 25 u, melted the middle of the stack at 5000 K, held it at 3200 K for 4.5 ps, cooled it to 1400 K in 9 ps and then to 100 K, and relaxed it. r²SCAN at 500 eV (PAW, Γ point, dipole correction) then relaxed it for up to 12 steps, towards 0.12 eV/Å. Atoms tagged 0 stayed where the potentials put them, and those tagged 2 moved as one body. The undoped stacks' and crystalline oxides' values were calculated beforehand in the DFT code, with the same PAW files. A threshold shift is the vacuum step of a blank, which is the same stack with a layer of HfO₂, less this stack's.", "check_against_measurements": "This method missed its check: for six elements, differences between mean shifts were 0.32 V off, where 0.25 was allowed and predicting no change gives 0.44. That supports a large change's direction, and not its size. The other quantities are unchecked. No measured shift was compared for Ge. No measured shift was compared for Th.", "limits": "There is no silicon channel, gate metal or fixed charge, and the layer was put at the interface by hand. The potentials have no explicit long-range electrostatics. PET-MAD's energies favour large dipoles more than r²SCAN's do, so it probably exaggerates differences between layers. The slab's free faces can set its gap. The melt's height is fixed by an assumed volume for each oxide, which the added thickness mostly repeats.", "note": "This is one small glass. Its step scatters from glass to glass by 0.6 to 1.2 V, depending on the layer, so only the mean of many is a prediction. A state's shares are as the DFT code divides it among the atoms, and another division would give other shares.", "zero_of_the_shifts": "The blank only adds HfO₂ to HfO₂, which should shift nothing, yet its vacuum step lies 0.26 ± 0.05 V from that of the stack with no layer, for an unknown cause. So the zero of these shifts is unsure by about that much, and those from the blank were mostly more negative than the measured ones.", "threshold_shift_of_all_cells_V": {"mean": -0.305, "standard_error": 0.062, "cells": 126, "mean_from_the_stack_with_no_layer": -0.036}, "r2SCAN": {"vacuum_step_hafnia_less_silica_eV": -0.329, "slab_gap_eV": 4.496, "highest_filled_state_shares": {"Si": 0.0, "O": 0.96, "Hf": 0.04, "Th": 0.0, "Ge": 0.0}, "lowest_empty_state_shares": {"Si": 0.08, "O": 0.47, "Hf": 0.04, "Th": 0.4, "Ge": 0.01}, "threshold_shift_V": -1.211, "largest_force_left_eV_per_angstrom": 0.119, "dopants": {"Ge": {"effective_coordination_number": 3.95, "oxygen_bond_angstrom": 1.754, "share_of_its_oxygens_on_Si": 0.38, "share_of_its_oxygens_on_Hf": 0.38}, "Th": {"effective_coordination_number": 5.35, "oxygen_bond_angstrom": 2.316, "share_of_its_oxygens_on_Si": 0.41, "share_of_its_oxygens_on_Hf": 0.52}}, "Si_O_Si_bridges": 41, "oxygens_on_one_Si": 16, "O_O_bonds": 0}, "structure_from_the_learned_potentials": {"cell_angstrom": [10.5, 10.5, 30.0], "elements": "Si O Si O O O O Si Si Si O Si Si O O O O O Si O O O Si Si O O Si O O Si Si O Si O O O O O Si O O Si O O O O O Si Si O O O O Si Si O O O O O O Si Si O O O O Si O Si O O O Hf Hf O Hf Hf O Hf Hf O O O O O O O O O Hf Hf Hf O O O O O O O Hf Hf Hf Hf O O O O Hf O O O Hf O O Hf O O O O O Hf O O O O O Hf O O O O Hf O Hf Hf Hf Hf O O O O O Hf O O O O Th Ge Th O O Th Th O O O O O Th O O Th O O Ge O", "tags": "111110010000110110011101010101100001001110000101001011000001110010111011222111211211211111222111121211121212111112122212112122121112111112111221111111111111111111111111", "positions_angstrom": [[6.458, 6.7, 9.777], [0.087, 4.2, 14.172], [1.452, 4.15, 10.632], [1.072, 2.975, 11.622], [7.016, 0.664, 9.416], [4.228, 0.771, 6.058], [3.615, 0.023, 8.412], [0.615, 6.836, 10.051], [8.544, 1.323, 6.174], [1.654, 8.799, 6.678], [7.317, 7.693, 6.155], [6.32, 3.353, 6.21], [0.66, 6.051, 19.008], [7.438, 3.299, 9.858], [10.498, 6.438, 8.599], [7.089, 5.704, 10.872], [10.312, 8.022, 10.751], [3.289, 8.769, 6.509], [4.272, 9.977, 7.027], [8.269, 8.931, 12.156], [7.889, 7.999, 17.438], [2.52, 5.904, 15.908], [1.027, 1.058, 5.889], [6.416, 2.196, 9.253], [3.034, 5.487, 8.075], [5.18, 2.07, 10.319], [7.544, 6.204, 6.797], [0.199, 10.068, 12.471], [8.376, 9.32, 8.038], [5.153, 0.163, 13.874], [7.322, 4.148, 11.241], [3.107, 3.1, 7.184], [0.102, 6.146, 7.019], [7.594, 2.522, 5.625], [7.888, 10.376, 5.758], [6.047, 3.635, 12.116], [9.104, 5.886, 6.49], [1.35, 9.315, 8.219], [5.168, 2.175, 12.04], [9.45, 10.432, 10.216], [2.999, 4.763, 10.66], [2.081, 4.222, 7.719], [1.308, 1.248, 7.494], [0.946, 4.78, 6.712], [2.177, 1.953, 5.111], [8.696, 3.915, 12.053], [8.712, 1.345, 7.818], [7.534, 8.36, 13.496], [7.343, 9.203, 6.758], [6.665, 4.953, 6.217], [0.584, 0.8, 17.66], [1.139, 9.95, 5.631], [4.985, 0.284, 12.085], [3.311, 5.959, 9.613], [8.544, 0.18, 8.942], [5.803, 9.532, 7.15], [6.145, 2.661, 7.688], [0.892, 7.412, 6.369], [7.179, 6.339, 8.376], [0.516, 5.464, 10.907], [1.323, 3.691, 9.057], [9.697, 9.35, 11.457], [2.012, 0.276, 8.606], [4.918, 3.121, 5.373], [2.237, 7.176, 9.894], [10.025, 1.533, 5.529], [2.045, 0.495, 10.192], [8.838, 6.738, 17.447], [4.806, 6.546, 9.683], [3.613, 2.255, 5.884], [6.509, 8.252, 10.167], [5.367, 0.602, 15.565], [2.173, 9.738, 23.04], [9.179, 8.066, 24.171], [0.44, 5.63, 22.562], [3.95, 6.513, 20.663], [9.164, 2.73, 21.946], [6.992, 2.086, 15.34], [9.188, 4.64, 23.068], [3.829, 6.546, 17.365], [5.718, 7.746, 20.381], [7.429, 6.822, 24.298], [4.139, 4.712, 18.05], [7.523, 1.194, 21.768], [5.677, 1.674, 23.745], [7.488, 6.597, 20.596], [5.683, 1.836, 20.057], [8.127, 5.332, 17.708], [0.72, 6.114, 20.605], [7.241, 9.16, 20.742], [3.92, 0.339, 23.578], [7.421, 0.338, 23.589], [5.676, 8.075, 24.164], [4.154, 9.131, 20.7], [5.401, 3.565, 15.512], [8.848, 1.846, 14.247], [2.202, 1.646, 20.099], [3.931, 9.261, 24.881], [9.18, 10.05, 19.46], [9.179, 1.67, 23.761], [0.649, 0.255, 19.68], [4.693, 3.029, 17.301], [3.979, 0.535, 19.851], [3.94, 5.633, 22.561], [7.423, 3.76, 21.519], [2.178, 1.674, 23.743], [2.029, 6.885, 18.609], [2.168, 7.168, 22.364], [5.905, 5.353, 14.459], [3.962, 1.22, 21.807], [5.205, 7.58, 18.441], [5.332, 6.602, 15.895], [2.192, 2.715, 21.929], [5.69, 4.647, 23.058], [8.844, 2.27, 19.719], [0.418, 0.336, 23.588], [5.67, 7.167, 22.358], [3.929, 6.82, 24.301], [2.36, 9.751, 19.066], [0.425, 9.256, 24.889], [6.027, 1.615, 13.509], [7.412, 0.568, 19.824], [7.419, 9.259, 24.889], [4.018, 1.197, 17.946], [2.188, 4.644, 23.059], [0.43, 6.816, 24.307], [6.025, 10.172, 18.661], [7.444, 5.631, 22.56], [0.422, 3.651, 21.546], [3.645, 8.593, 16.347], [7.048, 6.834, 13.582], [5.678, 9.739, 23.029], [8.611, 3.453, 18.107], [0.353, 4.685, 18.225], [9.914, 0.805, 15.924], [9.015, 8.181, 20.518], [5.662, 2.759, 21.954], [2.175, 8.07, 24.169], [9.81, 7.049, 18.788], [3.918, 3.731, 21.51], [0.232, 1.062, 21.669], [9.182, 7.163, 22.363], [9.173, 9.734, 23.043], [2.441, 7.981, 20.432], [3.714, 8.336, 12.045], [1.093, 1.416, 14.883], [3.525, 10.297, 14.101], [7.655, 4.056, 14.649], [1.84, 1.138, 12.544], [9.071, 3.551, 13.718], [3.196, 7.517, 14.093], [9.898, 6.67, 16.197], [6.187, 9.29, 13.944], [2.612, 0.228, 16.442], [4.613, 9.337, 10.496], [3.665, 2.401, 12.55], [8.651, 8.611, 14.669], [9.669, 2.798, 16.62], [0.412, 9.447, 15.871], [6.883, 2.678, 17.444], [6.142, 9.112, 16.744], [0.543, 8.839, 20.651], [4.272, 5.754, 13.503], [1.241, 4.055, 16.021], [0.955, 7.461, 13.971], [2.925, 2.698, 16.315], [10.272, 8.019, 15.08], [7.942, 0.453, 16.254]]}, "structure_after_r2SCAN": {"cell_angstrom": [10.5, 10.5, 30.0], "elements": "Si O Si O O O O Si Si Si O Si Si O O O O O Si O O O Si Si O O Si O O Si Si O Si O O O O O Si O O Si O O O O O Si Si O O O O Si Si O O O O O O Si Si O O O O Si O Si O O O Hf Hf O Hf Hf O Hf Hf O O O O O O O O O Hf Hf Hf O O O O O O O Hf Hf Hf Hf O O O O Hf O O O Hf O O Hf O O O O O Hf O O O O O Hf O O O O Hf O Hf Hf Hf Hf O O O O O Hf O O O O Th Ge Th O O Th Th O O O O O Th O O Th O O Ge O", "tags": "111110010000110110011101010101100001001110000101001011000001110010111011222111211211211111222111121211121212111112122212112122121112111112111221111111111111111111111111", "positions_angstrom": [[6.498, 6.765, 9.769], [0.33, 4.608, 14.046], [1.498, 4.208, 10.639], [1.151, 3.048, 11.657], [7.04, 0.712, 9.459], [4.228, 0.771, 6.058], [3.615, 0.023, 8.412], [0.668, 6.891, 10.023], [8.544, 1.323, 6.174], [1.654, 8.799, 6.678], [7.317, 7.693, 6.155], [6.32, 3.353, 6.21], [1.223, 6.567, 18.842], [7.551, 3.384, 9.782], [10.498, 6.438, 8.599], [7.246, 5.829, 10.832], [10.42, 8.12, 10.715], [3.289, 8.769, 6.509], [4.272, 9.977, 7.027], [8.411, 9.185, 12.048], [8.317, 8.442, 17.5], [2.897, 6.326, 15.821], [1.027, 1.058, 5.889], [6.499, 2.28, 9.245], [3.034, 5.487, 8.075], [5.256, 2.266, 10.288], [7.544, 6.204, 6.797], [0.352, 10.219, 12.404], [8.376, 9.32, 8.038], [5.375, 0.398, 13.76], [7.492, 4.27, 11.153], [3.107, 3.1, 7.184], [0.102, 6.146, 7.019], [7.594, 2.522, 5.625], [7.888, 10.376, 5.758], [6.192, 3.856, 12.04], [9.104, 5.886, 6.49], [1.35, 9.315, 8.219], [5.298, 2.416, 11.997], [9.586, 10.522, 10.112], [3.048, 4.806, 10.639], [2.081, 4.222, 7.719], [1.308, 1.248, 7.494], [0.946, 4.78, 6.712], [2.177, 1.953, 5.111], [8.887, 4.012, 11.904], [8.712, 1.345, 7.818], [7.724, 8.598, 13.386], [7.343, 9.203, 6.758], [6.665, 4.953, 6.217], [1.042, 1.237, 17.536], [1.139, 9.95, 5.631], [5.041, 0.504, 12.027], [3.354, 5.997, 9.591], [8.544, 0.18, 8.942], [5.803, 9.532, 7.15], [6.145, 2.661, 7.688], [0.892, 7.412, 6.369], [7.179, 6.339, 8.376], [0.585, 5.54, 10.908], [1.34, 3.714, 9.073], [9.872, 9.499, 11.383], [2.012, 0.276, 8.606], [4.918, 3.121, 5.373], [2.283, 7.218, 9.827], [10.025, 1.533, 5.529], [2.088, 0.579, 10.168], [9.259, 7.169, 17.445], [4.854, 6.575, 9.678], [3.613, 2.255, 5.884], [6.559, 8.32, 10.133], [5.673, 0.872, 15.403], [2.764, 10.294, 22.87], [9.77, 8.623, 24.0], [1.03, 6.186, 22.392], [4.532, 7.064, 20.502], [9.751, 3.284, 21.781], [7.272, 2.402, 15.156], [9.779, 5.197, 22.897], [4.299, 6.947, 17.258], [6.288, 8.357, 20.2], [8.02, 7.378, 24.128], [4.592, 5.129, 17.957], [8.095, 1.767, 21.615], [6.268, 2.23, 23.574], [8.05, 7.17, 20.425], [6.261, 2.336, 19.887], [8.556, 5.774, 17.769], [1.329, 6.644, 20.437], [7.855, 9.702, 20.75], [4.511, 0.895, 23.407], [8.012, 0.894, 23.418], [6.267, 8.631, 23.993], [4.672, 9.659, 20.617], [5.657, 3.848, 15.281], [9.167, 2.172, 14.182], [2.777, 2.175, 19.918], [4.522, 9.817, 24.71], [9.722, 10.559, 19.318], [9.77, 2.227, 23.59], [1.197, 0.774, 19.557], [5.025, 3.458, 17.125], [4.56, 1.022, 19.706], [4.53, 6.189, 22.39], [8.012, 4.322, 21.338], [2.769, 2.231, 23.572], [2.563, 7.437, 18.446], [2.759, 7.724, 22.193], [6.154, 5.648, 14.266], [4.542, 1.782, 21.638], [5.681, 7.995, 18.289], [5.707, 6.927, 15.72], [2.792, 3.266, 21.748], [6.28, 5.203, 22.887], [9.332, 2.751, 19.545], [1.009, 0.893, 23.417], [6.261, 7.723, 22.188], [4.52, 7.376, 24.131], [2.909, 10.274, 18.909], [1.016, 9.813, 24.718], [6.304, 1.798, 13.325], [7.949, 1.016, 19.739], [8.009, 9.816, 24.718], [4.6, 1.57, 17.761], [2.779, 5.201, 22.888], [1.02, 7.372, 24.137], [6.47, 10.452, 18.757], [8.035, 6.187, 22.39], [1.01, 4.195, 21.382], [4.082, 8.988, 16.284], [7.331, 7.058, 13.382], [6.269, 10.296, 22.858], [8.876, 3.851, 17.958], [0.958, 5.211, 18.054], [10.254, 1.222, 15.875], [9.585, 8.715, 20.368], [6.254, 3.31, 21.784], [2.766, 8.626, 23.998], [10.358, 7.534, 18.656], [4.513, 4.284, 21.337], [0.797, 1.616, 21.498], [9.773, 7.72, 22.192], [9.764, 10.29, 22.872], [3.0, 8.5, 20.272], [3.661, 8.656, 11.96], [1.414, 1.694, 14.773], [3.748, 10.546, 14.078], [7.924, 4.353, 14.468], [2.066, 1.23, 12.507], [9.373, 3.856, 13.571], [3.444, 7.865, 14.082], [10.165, 7.036, 16.093], [6.341, 9.484, 13.793], [3.017, 0.637, 16.395], [4.729, 9.509, 10.455], [3.831, 2.653, 12.582], [8.776, 8.88, 14.613], [10.053, 3.242, 16.544], [0.566, 9.815, 15.823], [7.198, 3.106, 17.214], [6.571, 9.517, 16.677], [1.106, 9.376, 20.515], [4.536, 6.142, 13.342], [1.555, 4.5, 15.885], [1.19, 7.862, 13.918], [3.212, 3.086, 16.287], [10.467, 8.406, 14.988], [8.248, 0.847, 16.208]]}, "run_times": ["melt and quench of 2 cells with the learned potential PET-MAD, 64 runs (168 atoms): 3,576 to 6,918 s each on 4 vCPUs (AMD EPYC, Intel Xeon).", "r²SCAN relaxation, 127 runs (168 atoms): 183 to 1,219 s each on 16 vCPUs (AMD EPYC, Intel Xeon).", "HSE06 single point, 4 runs (168 atoms): 518 to 1,259 s each on 16 vCPUs (AMD EPYC, Intel Xeon)."]}